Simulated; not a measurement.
{"material": "amorphous Sn₅₀Ge₃₀W₂₀ oxide", "nominal_atomic_percent": {"Ge": 9.38, "O": 68.75, "Sn": 15.62, "W": 6.25}, "how_its_cells_were_made": "The learned potential PET-MAD-S 1.6 cooled 6 melts of about 100 atoms (starting temperature 3600 to 4100 K) at 80 to 90 K/ps, with its pressure corrected to DFT's, to 45% of their starting temperature, and then to 300 K in a few ps. VASP, in r²SCAN+rVV10 without spin, then relaxed each glass's atoms and volume at 0 K. Springs kept the hot anions from pairing. So fast a quench leaves more disorder than a real glass has, and the composition may really crystallise or unmix.", "cell": "Number 1 of 6. One cell's values scatter about the glass's.", "atoms_in_the_cell": {"Ge": 9, "O": 68, "Sn": 16, "W": 6}, "structure": {"method": "A learned potential's quench, last relaxed in r²SCAN+rVV10 by our DFT code.", "cubic_cell_side_angstrom": 11.173, "positions_angstrom": {"Ge": [[4.06, 0.06, 3.0], [3.77, 5.17, 10.69], [7.93, 7.02, 1.92], [5.36, 2.87, 3.39], [0.85, 0.52, 5.45], [9.52, 8.2, 7.65], [3.37, 9.97, 5.64], [6.74, 7.48, 7.55], [7.86, 9.04, 10.09]], "O": [[8.72, 5.57, 2.53], [1.58, 10.07, 5.66], [2.34, 1.43, 5.36], [6.64, 10.0, 11.09], [10.29, 9.71, 7.5], [1.82, 5.76, 8.34], [4.59, 10.58, 4.54], [9.19, 8.19, 2.31], [8.57, 10.43, 3.61], [2.71, 8.27, 8.26], [10.93, 7.2, 7.87], [8.06, 8.14, 6.61], [2.11, 4.18, 4.38], [1.16, 6.45, 2.95], [7.07, 5.72, 7.6], [8.17, 1.25, 11.01], [3.64, 2.19, 7.66], [7.42, 5.3, 4.81], [7.64, 7.3, 0.2], [4.66, 5.98, 4.38], [4.62, 11.08, 9.61], [5.13, 5.81, 0.57], [1.66, 2.64, 2.31], [1.51, 6.51, 5.81], [8.9, 2.2, 7.95], [2.16, 0.8, 0.41], [1.2, 2.91, 9.4], [8.69, 7.75, 9.12], [2.58, 6.42, 10.94], [10.79, 4.34, 3.42], [10.5, 0.72, 9.25], [0.9, 4.55, 0.95], [5.54, 1.35, 0.47], [4.6, 10.28, 1.65], [0.94, 8.89, 2.73], [10.98, 1.78, 0.77], [6.26, 7.97, 9.21], [2.36, 10.93, 3.1], [7.54, 4.49, 10.05], [11.07, 0.36, 3.97], [4.18, 1.78, 2.77], [3.21, 8.24, 5.3], [10.04, 4.44, 8.12], [3.42, 3.51, 10.94], [6.2, 1.61, 8.91], [5.76, 0.99, 6.42], [7.65, 10.48, 8.87], [0.97, 3.58, 6.72], [3.57, 7.49, 2.27], [5.27, 7.17, 6.62], [3.89, 10.51, 7.22], [11.0, 1.04, 6.75], [6.34, 7.1, 2.6], [9.0, 3.15, 4.87], [2.39, 9.05, 11.04], [8.37, 0.25, 6.0], [9.33, 9.63, 10.86], [6.79, 1.93, 3.71], [4.73, 5.55, 9.26], [5.7, 4.34, 2.58], [9.99, 5.77, 5.52], [0.25, 7.53, 11.07], [10.65, 10.6, 1.68], [3.85, 4.92, 6.73], [6.84, 3.43, 6.71], [10.54, 8.71, 4.72], [3.2, 4.99, 2.21], [4.79, 3.31, 5.04]], "Sn": [[0.26, 5.45, 7.03], [1.73, 7.69, 1.28], [3.53, 10.59, 0.03], [1.58, 2.81, 0.12], [10.99, 2.52, 8.15], [5.73, 5.05, 5.91], [1.28, 7.98, 4.48], [9.94, 0.3, 11.1], [6.43, 6.12, 10.21], [7.48, 1.87, 5.53], [3.22, 6.82, 7.03], [1.42, 7.4, 9.49], [2.87, 3.26, 5.96], [9.17, 0.12, 7.76], [0.95, 0.78, 2.23], [8.06, 4.01, 8.23]], "W": [[4.77, 0.86, 7.86], [6.56, 0.6, 10.5], [9.98, 9.59, 3.19], [1.36, 4.55, 2.75], [9.12, 4.83, 4.25], [4.7, 6.08, 2.6]]}}, "density": {"method": "The volume that VASP's r²SCAN+rVV10 gave after the learned potential's quench.", "known_error": "It was 4% from the measured density (root mean square) in 45 oxide glasses and dense films.", "g_per_cm3": 5.65}, "thermal_conductivity": {"method": "Calculated by the harmonic theory of Allen and Feldman, in r²SCAN+rVV10 without spin, by our plane-wave PAW DFT code. That relaxed the cell's atoms again at its volume, to 0.003 eV/Å, and found its force constants by perturbation theory, at 500 eV and Γ. They were interpolated to 4×4×4 wavevectors, with the long-ranged forces of the Born charges. A mode's diffusivity sums its couplings to the others by the heat flux, and we gave that sum's delta function a Gaussian's standard deviation of 1.1 meV, which is four spacings of the lower half of the modes. The modes have Bose–Einstein statistics, and the structure is frozen at every temperature. Anharmonicity, the long free paths of sound waves, any electrons' heat and a film's interfaces are left out.", "known_error": "It usually reads low, and it failed its check on films. For about 55 bulk oxide glasses at room temperature, it gave a median 0.8 of the measured value, and 0.65 to 1.1 for eight in ten. About a quarter of those were measured as diffusivities, which we multiplied by our own heat capacities. For 19 oxide and nitride films the median was 0.8 too, but that range was 0.5 to 1.6, and it predicted the changes between one laboratory's films no better than assuming none. In–Zn and In–Ga–Zn oxides read 0.45 to 0.75, and no oxide of Hf or Zr could be checked. Other temperatures are nearly unchecked, and the cold values can be much lower still, as Si₃N₄'s was at 100 K.", "cautions": ["Some of these results are doubtful; see the notes after them."], "at_300_k_w_per_m_k": 0.592, "along_x_y_and_z_at_300_k_w_per_m_k": [0.624, 0.552, 0.6], "by_temperature_w_per_m_k": {"100 K": 0.338, "150 K": 0.439, "200 K": 0.507, "250 K": 0.556, "300 K": 0.592, "400 K": 0.638, "500 K": 0.665, "600 K": 0.682}, "notes_on_the_results": {"cautions": ["In this cell, some interpolated modes away from Γ are imaginary, and are left out."]}}, "dielectric_response": {"method": "Perturbation theory in r²SCAN+rVV10 by our DFT code, on a shifted 2×2×2 mesh, with the ions' part from the harmonic modes at Γ. One soft mode can dominate that part in a cell.", "known_error": "These weren't themselves checked against measurements. In 356 oxide cells both constants were a median 2% above those of a method in VASP, whose static constant erred by about 25% against measured oxides. That one was 1.6 to 1.8 times too high for five of nine films with much La or Zr, and only 0.4 to 0.6 of the four highest measured constants, those of Nb₂O₅, SrTa₂O₆, LaLuO₃ and a bismuth borate.", "electronic_dielectric_constant": 3.7, "static_dielectric_constant": 15.3, "mean_born_charges_e": {"Ge": 3.56, "O": -1.96, "Sn": 4.1, "W": 5.97}}, "run_times": ["r²SCAN+rVV10 relaxation, perturbation theory with a field and Allen–Feldman sums in our DFT code (99 atoms): 592 s on 16 vCPUs (AMD EPYC)."]}